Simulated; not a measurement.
{"formula": "W2RhIr2B5", "space_group": "Imm2", "property": "orbital make-up of the electronic states", "method": {"name": "r²SCAN, with Löwdin's projections of the states", "program": "our DFT code", "known_error": "In our tests on 61 crystals, our DFT code and VASP agreed within 0.05 eV on a centre and 1 point on a share nine times in ten, but another choice of orbitals often changes a share by 10 to 60% of itself, and typically moves a centre by 0.1 eV, or by 0.3 for an early metal's d and 0.7 for a metal's p."}, "notes": ["Our DFT code projects the states on free atoms' orbitals, made orthogonal by Löwdin's method, and our own script averages over energy, so counts and shares are approximate.", "A shell's centre is the mean energy of the middle 80% of its filled states, over all its element's atoms, and its marks are the means around their 10% and 90% points. Its count includes its share of the bonds, so a formally empty shell has one too.", "Energies are from the Fermi level, and states are counted down to −12 eV, or −17 for W 5d and B 2p. A shell may have gaps between its marks, so its centre is a mean and needn't be a level. Weight in a distant band can pull a mark far out, and the centre too.", "Densities of states are of both spins, and are converged to about 5%, except beside narrow peaks and in dips. Those at the Fermi level are averaged over about 0.1 eV, so beside a steep edge they take in its tail.", "The rest of the states lies in shells that aren't named, such as most elements' outer s, or in no orbital, as between the atoms. Most metals' empty p shells aren't projected on, so their neighbours' counts and shares take in part of that weight.", "These states are calculated without spin–orbit coupling, which would split Ir 5d and W 5d."], "values": {"filled_shells": {"W 5d": {"electrons_per_atom": 4.8, "centre_eV": -3.97, "lower_mark_eV": -8.1, "upper_mark_eV": -1.1}, "Rh 4d": {"electrons_per_atom": 8.2, "centre_eV": -3.52, "lower_mark_eV": -6.3, "upper_mark_eV": -1.3}, "Ir 5d": {"electrons_per_atom": 7.7, "centre_eV": -4.16, "lower_mark_eV": -7.1, "upper_mark_eV": -1.4}, "B 2p": {"electrons_per_atom": 2.5, "centre_eV": -5.37, "lower_mark_eV": -10.0, "upper_mark_eV": -1.8}}, "states_at_the_fermi_level_per_eV_per_atom": 0.29, "mean_states_per_eV_per_atom_in_ranges_from_the_fermi_level": {"−1.5 to 0 eV": 0.34, "−0.3 to 0 eV": 0.27, "0 to 0.3 eV": 0.33, "0 to 1.5 eV": 0.42}, "shares_at_the_fermi_level_percent": {"Ir 5d": 32, "W 5d": 32, "Rh 4d": 16, "B 2p": 14, "the rest": 5}, "states_at_the_fermi_level_per_eV_per_atom_of_its_element": {"W 5d": 0.46, "Rh 4d": 0.48, "Ir 5d": 0.47, "B 2p": 0.083}}, "structure": {"cell": {"a": 2.879, "b": 15.688, "c": 4.686}, "sites": [["W", "4d", 0, 0.3488, 0], ["Rh", "2a", 0, 0, 0.499], ["Ir", "4d", 0, 0.0947, 0.0023], ["B", "2b", 0, 0.5, 0.6531], ["B", "4d", 0, 0.2207, 0.8009], ["B", "4d", 0, 0.2215, 0.2005]], "relaxed_in": "r²SCAN", "starting_structure": "a calculated one, made by putting other elements into a structure from the Materials Project or the Crystallography Open Database and relaxing it with the learned potential PET-OMat"}, "ground_state": {"method": "r²SCAN", "program": "our DFT code", "energy_above_hull_meV_per_atom": 12, "magnetic_order": "none"}, "notes_on_the_results": {"notes": ["Within 1.5 eV of the Fermi level the density of states, per eV and atom and averaged over about 0.1 eV, is highest (0.49) at +1.25 eV. Within 1.5 eV of the Fermi level it is lowest (0.26) at −0.20 eV."]}, "run_times": {"this_property": ["Our DFT code, r²SCAN single point with density of states (10 atoms, 13×13×13 k-mesh, 23×23×23 k-mesh for the density of states): 1.8 min on 16 vCPUs (AMD EPYC)."]}}